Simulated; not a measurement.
{"formula": "V2CoAl", "space_group": "I4/mmm", "property": "optical response and colour of a metal", "method": {"name": "r²SCAN", "program": "dft", "known_error": "In our tests on 21 metals, its reflectance near 633 nm missed the measured one by 4 percentage points in the median, but by 19 to 28 in copper, TiN and AuAl₂, and in an earlier test by 38 in VN."}, "notes": ["The spectrum is that of independent particles, without local fields or spin–orbit coupling. The free electrons' damping isn't calculated, but taken as 0.1 eV. The transitions between bands are smeared by 0.1 eV, and their lifetimes, which would smooth peaks and dips, are left out.", "A reflectance is a flat surface's at normal incidence, and the colour is that of its mirror reflection in daylight. They and ε are means over polarisations. The film is free-standing and has that mean ε, and the sunlight is AM1.5G. The sphere is far smaller than the wavelength, and a value for a range is a mean over photon energy. The dip is the lowest clear local minimum from 390 to 750 nm, and its place is only rough.", "These are the figures of the magnetic order that is given, and can change much with that order. The plasma energy and colour can be far off if the moments are false.", "The lowest plasmon is taken as the first energy at which ε₁ rises through zero with an ε₂ under 2, or under 5 if that zero is sharp. The strongest peak of energy loss can lie far higher. Over 8 eV ε₁ often grazes zero, so the plasmon can be many eV wide, and another zero could have counted. Its energy hasn't been tested against measurement.", "The remaining notes are on the crystal's structure and ground state.", "r²SCAN puts the magnetic metals Cr, Fe and Co too low in energy beside many of their compounds, so one that has been made can seem unstable, most of all where that element is among its competing phases.", "r²SCAN can give a metal moments that are too large, or that the real one lacks, and can choose the wrong order."], "values": {"unscreened_plasma_energy_of_free_electrons_eV": 2.58, "least_unscreened_plasma_energy_over_polarisations_eV": 1.94, "polarisation_of_plasmon_and_onset": "across c", "lowest_plasmon_eV": 19.2, "interband_onset_eV": null, "reflectance_percent": {"450 nm": 60, "550 nm": 60, "633 nm": 56, "650 nm": 56}, "permittivity_at_633_nm": {"ε1": 10, "ε2": 31}, "dip_in_reflectance": {"wavelength_nm": 740, "reflectance_percent": 55}, "interband_ε2": {"0.5 eV": 57, "0.75 eV": 49, "1 eV": 35, "1.25 eV": 28, "1.5 eV": 28, "2 eV": 31, "3 eV": 22, "5 eV": 8.9}, "colour_CIELAB": {"L*": 81, "a*": -2, "b*": -1, "C*": 2}, "sunlight_absorbed_by_an_opaque_piece_percent": 41, "daylight_through_a_10_nm_film_percent": 13, "width_of_hyperbolic_range_eV": 0.0, "absorption_of_a_small_sphere_in_water_um2_per_um3": {"400 to 700 nm": 9.3, "700 to 1350 nm": 3.8}, "mean_interband_ε2_from_800_to_2500_nm": 39}, "structure": {"cell": {"a": 4.059, "c": 12.262}, "sites": [["V", "4c", 0, 0.5, 0], ["V", "4e", 0, 0, 0.1284], ["Co", "4d", 0, 0.5, 0.25], ["Al", "4e", 0, 0, 0.3597]], "relaxed_in": "r²SCAN", "starting_structure": "a calculated one from the Alexandria database"}, "ground_state": {"method": "r²SCAN", "program": "dft", "energy_above_hull_meV_per_atom": 55, "magnetic_order": "ferromagnetic"}, "notes_on_the_results": {"notes": ["The free electrons' plasma energy is 2.58 eV (2.8 across c and 1.9 along c). The plasmon is given for light polarised across c, where the crystal conducts best. That polarisation's ε₁ first rises through zero at 0.35 eV, but with an ε₂ of 87 that is too damped to count as a plasmon. The lowest zero that is sharp, or has little loss, is the plasmon at 19.20 eV.", "For light polarised across c, the ε₂ of the transitions between bands is already over 1 at 0.3 eV, the lowest energy that is looked at, so no onset is given. A clear window, in which it stays under 1 just above the plasmon, is looked for only where the plasmon lies under 5 eV.", "At 633 nm, by axis, ε is 10 + 25i across c and 9.9 + 45i along c. Depending on the polarisation, it reflects 53% across c and 63% along c, a contrast of 10 points.", "The absorption of a small sphere of it in water has no strong, clear peak between 0.5 and 5 eV, but rises to 60 μm² per μm³ by 5 eV. The sphere's plasmon needs ε₁ near −3.5 and a small ε₂.", "From 2.17 eV to 2.60 eV, ε₁ is negative for one polarisation and positive for another, and that is the widest of several such stretches. But to count as hyperbolic it has to be larger in size than ε₂ in both, and no such range is 0.05 eV wide. Within that stretch it comes nearest at 2.33 eV, where ε is 2.3 + 31i across c and −2.4 + 32i along c."]}, "run_times": {"this_property": ["r²SCAN single point with independent-particle optics (8 atoms, 864 k-points, 110 bands, k·p interpolation between the k-points, spin-polarised): 5.2 min on 4 vCPUs (Intel Xeon)."]}}